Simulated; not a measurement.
{"formula": "Rb3LaSb2O8", "space_group": "P-3m1", "property": "Mössbauer parameters", "of": {"nucleus": "121Sb"}, "method": {"name": "r²SCAN", "program": "dft", "known_error": "In our tests its isomer shifts missed 16 measured ones by 0.5 mm/s on average, and its quadrupole couplings missed 83 measured ones of various elements, three of them Sb's, by 10% in the median."}, "notes": ["The parameters are for atoms at rest. Velocities are for the γ ray of 37.13 keV. The coupling is eQVzz, for the ground level's tabulated quadrupole moment Q of −543 mb (Stone, IAEA, INDC(NDS)-0833, 2021).", "The isomer shift is against InSb, from the density at the nucleus by a straight line that is fitted to the measured shifts of 16 sites. In our tests that line put InSb itself at +0.47 mm/s, and not at zero. How well it ranks similar crystals hasn't been tested.", "Spin–orbit coupling is left out, which can move the gradients at and beside Sb. In our tests it moved some heavy elements' by next to nothing, and Bi's in Bi₂Se₃ by over half.", "The remaining notes are on the crystal's structure and ground state.", "The gap in r²SCAN is typically 20 to 30% too narrow, by our tests."], "values": {"sites": {"Sb": {"isomer_shift_mm_per_s": 6.19, "quadrupole_coupling_mm_per_s": 5.69, "Vzz_1e21_V_per_m2": -13.0, "asymmetry": 0, "Vzz_axis": "along c (towards a neighbouring O)"}}}, "structure": {"cell": {"a": 6.299, "c": 8.021}, "sites": [["Rb", "1a", 0, 0, 0], ["Rb", "2d", "1/3", "2/3", 0.3304], ["La", "1b", 0, 0, 0.5], ["Sb", "2d", "1/3", "2/3", 0.7762], ["O", "2d", "1/3", "2/3", 1.0057], ["O", "6i", 0.1749, 0.8251, 0.6793]], "relaxed_in": "r²SCAN", "starting_structure": "a calculated one from the Alexandria database"}, "ground_state": {"method": "r²SCAN", "program": "dft", "energy_above_hull_meV_per_atom": 59, "magnetic_order": "none"}, "notes_on_the_results": {"notes": ["By Löwdin's projections, Sb's valence shell holds 1.03 s and 1.88 p electrons, of which the p orbital along the axis of Vzz holds 0.62 electrons, and the two across it 0.63 each on average. These counts move charge from anions to cations, so they compare only between sites with like neighbours, and to about 0.03 electron. In our tests an imbalance of under 0.2 electron followed the gradient poorly. In a few test crystals an s electron was worth about −19 mm/s of shift, and a p electron +1."]}, "run_times": {"this_property": ["r²SCAN single point with electric field gradients (14 atoms, 144 k-points): 19 s on 4 vCPUs (Intel Xeon).", "r²SCAN single point (14 atoms, 144 k-points): 22 s on 4 vCPUs (Intel Xeon).", "Together these used 2.7 vCPU-minutes."]}}